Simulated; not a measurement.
{"formula": "MnAs", "space_group": "P6_3/mmc", "property": "optical response and colour of a metal", "method": {"name": "r²SCAN", "program": "dft", "known_error": "In our tests on 21 metals, its reflectance near 633 nm missed the measured one by 4 percentage points in the median, but by 19 to 28 in copper, TiN and AuAl₂, and in an earlier test by 38 in VN."}, "notes": ["The spectrum is that of independent particles, without local fields or spin–orbit coupling. The free electrons' damping isn't calculated, but taken as 0.1 eV. The transitions between bands are smeared by 0.1 eV, and their lifetimes, which would smooth peaks and dips, are left out.", "A reflectance is a flat surface's at normal incidence, and the colour is that of its mirror reflection in daylight. They and ε are means over polarisations. The film is free-standing and has that mean ε, and the sunlight is AM1.5G. The sphere is far smaller than the wavelength, and a value for a range is a mean over photon energy.", "These are the figures of the magnetic order that is given, and can change much with that order. The plasma energy and colour can be far off if the moments are false.", "The lowest plasmon is taken as the first energy at which ε₁ rises through zero with an ε₂ under 2, or under 5 if that zero is sharp. The strongest peak of energy loss can lie far higher. Over 8 eV ε₁ often grazes zero, so the plasmon can be many eV wide, and another zero could have counted. Its energy hasn't been tested against measurement.", "The remaining notes are on the crystal's structure and ground state.", "r²SCAN can give a metal moments that are too large, or that the real one lacks, and can choose the wrong order.", "r²SCAN's large moments on Mn made several metals' volumes over 5% too large in our tests."], "values": {"unscreened_plasma_energy_of_free_electrons_eV": 5.16, "least_unscreened_plasma_energy_over_polarisations_eV": 4.97, "polarisation_of_plasmon_and_onset": "none, as they are those of the mean ε", "lowest_plasmon_eV": 18.78, "interband_onset_eV": null, "reflectance_percent": {"450 nm": 41, "550 nm": 52, "633 nm": 59, "650 nm": 59}, "permittivity_at_633_nm": {"ε1": -6.5, "ε2": 14}, "interband_ε2": {"0.5 eV": 71, "0.75 eV": 64, "1 eV": 28, "1.25 eV": 19, "1.5 eV": 15, "2 eV": 13, "3 eV": 10, "5 eV": 8.5}, "plasmonic_quality_−ε1/ε2_at_633_nm": 0.46, "colour_CIELAB": {"L*": 78, "a*": 2, "b*": 11, "C*": 11}, "sunlight_absorbed_by_an_opaque_piece_percent": 38, "daylight_through_a_10_nm_film_percent": 36, "width_of_hyperbolic_range_eV": 0.0, "absorption_of_a_small_sphere_in_water_um2_per_um3": {"400 to 700 nm": 23, "700 to 1350 nm": 6.0}, "mean_interband_ε2_from_800_to_2500_nm": 38}, "measured": ["Measured: plasma energy 3.03 eV (polycrystal, optical measurement)."], "structure": {"cell": {"a": 3.748, "c": 5.707}, "sites": [["Mn", "2a", 0, 0, 0], ["As", "2c", "1/3", "2/3", 0.25]], "relaxed_in": "r²SCAN", "starting_structure": "a measured one from the Crystallography Open Database"}, "ground_state": {"method": "r²SCAN", "program": "dft", "energy_above_hull_meV_per_atom": 0, "magnetic_order": "ferromagnetic"}, "notes_on_the_results": {"notes": ["The free electrons' plasma energy is 5.16 eV (5.0 across c and 5.5 along c). The mean ε₁ first rises through zero at 2.67 eV, but with an ε₂ of 9.4 that is too damped to count as a plasmon. The lowest zero that is sharp, or has little loss, is the plasmon at 18.78 eV.", "Up to 8 eV, the mean ε₂ of the transitions between bands has a local peak of 76 at 0.6 eV. It is already over 1 at 0.3 eV, the lowest energy that is looked at, so no onset is given. A clear window, in which it stays under 1 just above the plasmon, is looked for only where the plasmon lies under 5 eV.", "At 633 nm, depending on the polarisation, it reflects 57% across c and 63% along c, a contrast of 5 points by the unrounded values.", "The absorption of a small sphere of it in water has no strong, clear peak between 0.5 and 5 eV, but rises to 55 μm² per μm³ by 5 eV. The sphere's plasmon needs ε₁ near −3.5 and a small ε₂.", "From 4.19 eV to 5.08 eV, ε₁ is negative for one polarisation and positive for another, and that is the widest of several such stretches. But to count as hyperbolic it has to be larger in size than ε₂ in both, and no such range is 0.05 eV wide. Within that stretch it comes nearest at 4.40 eV, where ε is 1.5 + 9.3i across c and −0.99 + 8.8i along c."]}, "run_times": {"this_property": ["r²SCAN single point with independent-particle optics (4 atoms, 3,600 k-points, 32 empty bands, spin-polarised): 18 min on 4 vCPUs (AMD EPYC)."]}}